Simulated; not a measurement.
{"formula": "La2AgAu3Sn4", "space_group": "P-4m2", "property": "relaxed structure and formation energy", "method": {"name": "r²SCAN", "program": "our DFT code", "known_error": "On alloys and other crystals with few anions or none in our tests, it missed measured formation enthalpies by 0.05 eV per atom and volumes by 1.5% on average. Its competing phases and elements may have used any of our builds. Put on one zero, their energies agreed within 0.13 meV per atom in nine of ten, but about one magnetic run in fifty ended in another state."}, "notes": ["A learned potential took the relaxation's first steps, and DFT finished it. No distortion of lower symmetry was looked for, except any that an order of spins or orbitals brings, so the crystal may be unstable against one.", "The values with spin–orbit coupling rest on a further run, with no atom moved. All the others leave it out. In our tests on six compounds, our DFT code and VASP differed by 0.01 eV per atom on average in the coupling's effect on the formation energy.", "The hull is built from a list of measured and predicted phases of these elements, in the same method. Most of those were relaxed by a learned potential and then loosely by DFT, which in a few left the potential's cell as it was.", "In our tests the cohesive energies of 22 transition metals missed by 0.4 eV per atom on average, and a compound carries its elements' errors in proportion.", "The states at the Fermi level are averaged over about 0.1 eV.", "A label such as Au1 counts that element's sites, in the structure's order.", "The formation energy is relative to double hcp La, fcc Ag, fcc Au and grey Sn.", "Our list of phases has no other structure of this formula, so none was compared.", "r²SCAN puts grey tin, the reference for Sn, about 0.1 eV per atom too far below white tin, the metal (against the real difference in Mehl et al., arXiv:2010.07168). So a metal's formation energy can be about 0.1 eV too high for each Sn atom, as our fit to measured intermetallics also finds, with a wide scatter. That changes its energy above the hull only where elemental Sn is a competing phase."], "values": {"formation_energy_eV_per_atom": -0.623, "energy_above_hull_meV_per_atom": 1, "cohesive_energy_eV_per_atom": 4.03, "band_gap_eV": 0.0, "states_at_fermi_level_per_eV_per_atom": 0.41, "unenhanced_sommerfeld_coefficient_mJ_per_K2_per_mol_of_atoms": 0.95, "density_g_per_cm3": 9.85, "volume_Å3_per_atom": 24.46, "magnetic_order": "none", "formation_energy_with_spin_orbit_eV_per_atom": -0.635, "band_gap_with_spin_orbit_eV": 0.0, "states_at_fermi_level_with_spin_orbit_per_eV_per_atom": 0.39, "dimensions_of_bonding": 3, "is_polar": false, "nearest_neighbours_Å": {"Au–Sn": 2.65, "Ag–Sn": 2.76, "La–Sn": 3.49}, "neighbours": {"La": "8 Sn (4 at 3.49 and 4 at 3.78 Å), 6 Au (4 at 3.56 and 2 at 3.58 Å) and 2 Ag at 3.58 Å [1 more Sn at 4.24 Å]", "Ag": "4 Sn at 2.76 Å, 4 Au at 3.27 Å and 4 La at 3.58 Å", "Au1": "4 Sn at 2.76 Å, 4 Ag at 3.27 Å and 4 La at 3.58 Å", "Au2": "5 Sn (1 at 2.65 and 4 at 2.80 Å) and 4 La at 3.56 Å", "Sn1 and Sn2": "4 Au at 2.80 Å, 4 Sn at 3.27 Å and 4 La at 3.78 Å [distorted cuboctahedron]", "Sn3": "3 Au (1 at 2.65 and 2 at 2.76 Å), 2 Ag at 2.76 Å and 4 La at 3.49 Å"}, "lowest_mixture_of_other_formulas": [{"formula": "La2Au3Sn6", "space_group": "Cmcm", "share_of_atoms": 0.367, "formation_energy_eV_per_atom": -0.574, "structure_is_by_analogy": true}, {"formula": "LaAu2Sn2", "space_group": "P2_1/m", "share_of_atoms": 0.333, "formation_energy_eV_per_atom": -0.669, "structure_is_from": "our own calculations"}, {"formula": "LaAuSn", "space_group": "P6_3mc", "share_of_atoms": 0.2, "formation_energy_eV_per_atom": -0.956, "structure_is_from": "the Materials Project"}, {"formula": "Ag", "share_of_atoms": 0.1}], "energy_above_that_mixture_meV_per_atom": 1}, "structure": {"cell": {"a": 4.619, "c": 11.468}, "sites": [["La", "2g", 0, 0.5, 0.2387], ["Ag", "1a", 0, 0, 0], ["Au", "1b", 0.5, 0.5, 0], ["Au", "2g", 0, 0.5, 0.6378], ["Sn", "1c", 0.5, 0.5, 0.5], ["Sn", "1d", 0, 0, 0.5], ["Sn", "2g", 0, 0.5, 0.8686]], "relaxed_in": "r²SCAN", "before_relaxation": {"source": "a calculated one from the Alexandria database", "space_group": "P-4m2", "cell": {"a": 4.657, "c": 11.503}, "sites": [["La", "2g", 0, 0.5, 0.2376], ["Ag", "1a", 0, 0, 0], ["Au", "1b", 0.5, 0.5, 0], ["Au", "2g", 0, 0.5, 0.6382], ["Sn", "1c", 0.5, 0.5, 0.5], ["Sn", "1d", 0, 0, 0.5], ["Sn", "2g", 0, 0.5, 0.8688]]}}, "notes_on_the_results": {"notes": ["No lower state came from starting with parallel or opposed spins."]}, "run_times": {"relaxation_and_ground_state": ["The learned potential PET-MAD, first guess at the structure, which DFT may not use (10 atoms): 11 s on 4 vCPUs (AMD EPYC).", "Our DFT code, r²SCAN single point, 9 runs: from 13 s (10 atoms, 128 k-points, light settings) to 67 s (20 atoms, 64 k-points, spin-polarised, light settings) on 4 vCPUs (AMD EPYC), summing to 5.1 min.", "Our DFT code, r²SCAN single point, 2 runs (20 atoms, 64 k-points, spin-polarised, light settings): 21 to 28 s each on 16 vCPUs (AMD EPYC).", "Our DFT code, r²SCAN relaxation (10 atoms, 192 k-points, 5 steps): 8 s on 16 vCPUs (AMD EPYC).", "Our DFT code, r²SCAN single point with band energies (10 atoms, 196 k-points, bands at 101 k-points): 14 s on 16 vCPUs (AMD EPYC).", "Our DFT code, r²SCAN single point with density of states (10 atoms, 147 k-points, 1,176-point k-mesh for the density of states): 16 s on 16 vCPUs (AMD EPYC).", "Our DFT code, r²SCAN+SOC single point with density of states (10 atoms, 147 k-points, 1,176-point k-mesh for the density of states): 54 s on 16 vCPUs (AMD EPYC).", "Together these used 59 vCPU-minutes."]}}